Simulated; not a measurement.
{"formula": "Ba3In2As4", "space_group": "Pnnm", "property": "refractive index and optical absorption", "method": {"name": "r²SCAN+rVV10 by independent particles, moved to HSE06's gap, without excitons, local fields, phonons or spin–orbit coupling", "program": "dft", "known_error": "In our tests on 54 crystals with direct gaps over 1.2 eV, it missed the refractive index measured below the gap by 3% on average, while Abbe numbers were about a quarter too high, and absorption near the edge was often only half the measured."}, "caution": "Some of these results are doubtful; see the notes after them.", "values": {"refractive_index_at_long_wavelengths": 3.16, "electronic_permittivity": 9.99, "refractive_index_at_589_nm": 3.56, "refractive_index_at_589_nm_by_polarisation": {"along a": 3.4, "along b": 3.54, "along c": 3.73}, "birefringence_at_long_wavelengths": 0.218, "birefringence_at_589_nm": 0.334, "abbe_number": null, "onset_of_direct_absorption_at_1_per_μm_eV": 0.99, "onset_above_band_gap_eV": 0.27, "onset_of_direct_absorption_at_10_per_μm_eV": 2.02, "direct_absorption_at_589_nm_per_μm": 11, "efficiency_of_an_ideal_solar_cell_0.5_μm_thick_by_direct_absorption_percent": 20.9}, "structure": {"cell": {"a": 7.471, "b": 17.154, "c": 4.523}, "sites": [["Ba", "2a", 0, 0, 0], ["Ba", "4g", 0.3098, 0.2021, 0], ["In", "4g", 0.1296, 0.4172, 0], ["As", "4g", 0.2264, 0.5675, 0], ["As", "4g", 0.2526, 0.8383, 0]], "relaxed_in": "r²SCAN+rVV10", "starting_structure": "a guess, made by putting other elements into another crystal's structure, and relaxing or resizing it with learned potentials"}, "ground_state": {"method": "r²SCAN+rVV10", "program": "dft", "energy_above_hull_meV_per_atom": 0, "magnetic_order": "none"}, "notes_on_the_results": {"notes": ["Every transition is moved up by 0.28 eV, which makes the least direct gap 0.72 eV, as in HSE06. That is also its band gap.", "The transition across r²SCAN+rVV10's least direct gap, at Γ, is allowed: its Kane energy 2|p|²/m is 1.16 eV, as a mean over polarisations (0.00 along a, 0.00 along b and 3.5 along c).", "Some polarisation reaches 1 per μm at 0.75 eV, and at 1.05 eV all of them do, a spread of 0.30 eV. By axis, it is first reached at 1.04 eV along a, 1.05 eV along b and 0.75 eV along c.", "Up to 8 eV, the mean ε₂, smoothed by 0.1 eV, has a peak of 15 at 3.3 eV.", "Light of 589 nm lies above the direct gap, so the index there is the real part of a complex one, which we haven't tested and which can change fast with the wavelength. The mean index rises by 0.3133 from 656 to 486 nm, for an Abbe number of 8.2, which doesn't count, since the crystal absorbs at or near those wavelengths.", "Sunlight (AM1.5G) offers 59.7 mA/cm² above the band gap of 0.72 eV, of which a film 500 nm thick on a mirror, with no reflection at its front, absorbs 51.8. With only the radiative loss of a perfect absorber with that gap, a film's efficiency would be 20.9%.", "The onsets share the error of HSE06's gap. In our tests on 27 semiconductors to which it gave under 1 eV, HSE06 missed the measured gap by 0.2 eV on average.", "The remaining notes are on the crystal's structure and ground state.", "In r²SCAN+rVV10, a gap as narrow as this crystal's is often half the real one, or less."]}, "run_times": {"this_property": ["HSE06 single point with band energies (18 atoms, 24 k-points, bands at 2 k-points): 35 s on 32 vCPUs (AMD EPYC).", "r²SCAN+rVV10 single point with independent-particle optics (18 atoms, 56 k-points, 28-point k-mesh for the optics, 246 bands, k·p interpolation between the k-points): 48 s on 16 vCPUs (AMD EPYC).", "r²SCAN+rVV10 single point with independent-particle optics (18 atoms, 56 k-points, 1 k-point for the optics, 54 empty bands): 17 s on 16 vCPUs (AMD EPYC).", "Together these used 36 vCPU-minutes."]}}